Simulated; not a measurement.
{"formula": "ScTaFe4", "space_group": "F-43m", "property": "magnetic ground state among collinear orders", "method": {"name": "r²SCAN", "program": "dft", "known_error": "On metals of V to Ni other than oxides and halides in our tests, it told rightly whether a magnet has a net moment or is an antiferromagnet in 82 of 96, made strong magnets' net moments 14% too large on average, and gave moments to 13 of 22 that have no magnetic order. Its competing phases and elements may have used one too. Put on one zero, their energies agreed within 0.13 meV per atom in nine of ten, but about one magnetic run in fifty ended in another state."}, "notes": ["The moments are spins alone, and a site's is that within a sphere whose radius is about 0.4 of its atom's shortest bond.", "The values with spin–orbit coupling rest on a further run, with no atom moved and the spins started along c. All the others leave it out.", "The polarisation is averaged over about 0.1 eV.", "Moments that are too large can reverse the polarisation's sign, as they do in iron.", "r²SCAN puts the magnetic metals Cr, Fe and Co too low in energy beside many of their compounds, so one that has been made can seem unstable, most of all where that element is among its competing phases.", "In our tests r²SCAN made most magnetic metals' net moments too large, a few by over half. A weak moment can be several times too large, and even a large one may not be real.", "The magnetic orders were compared without spin–orbit coupling, which is strong on Ta, and can change which is lowest."], "caution": "Some of these results are doubtful; see the notes after them.", "values": {"magnetic_order": "ferrimagnetic", "kind_of_order_is_decided_in_this_method": true, "net_moment_μB_per_formula_unit": 7.32, "magnetisation_T": 1.02, "site_moments_μB": {"Sc": -0.46, "Ta": -0.86, "Fe": 2.45}, "spin_polarisation_at_fermi_level_percent": 11, "with_spin_orbit": {"sizes_of_spin_moments_μB": {"Sc": 0.47, "Ta": 0.86, "Fe": 2.43}, "net_spin_moment_μB_per_formula_unit": 7.26}, "without_it_on_the_same_k_points": {"sizes_of_spin_moments_μB": {"Sc": 0.47, "Ta": 0.87, "Fe": 2.44}, "net_spin_moment_μB_per_formula_unit": 7.24}, "list_of_orders": [{"order": "the ground state's order (spins opposed in none of the Fe–Fe pairs at 2.45 Å and all of the Fe–Ta pairs at 2.88 Å)", "energy_meV_per_magnetic_atom": 0}, {"order": "spins opposed in 1/4 of the Fe–Fe pairs at 2.45 Å and 3/4 of the Fe–Ta pairs at 2.88 Å (0.3 μB on Ta)", "energy_meV_per_magnetic_atom": 149}, {"order": "spins opposed in 1/4 of the Fe–Fe pairs at 2.45 Å (0.1 μB on Ta)", "energy_meV_per_magnetic_atom": 158}]}, "measured": ["Measured on ScTaFe4 (alloy, P63/mmc): ordered moment 0.38 μB (for Fe, 1.5 K, neutron powder diffraction).", "Measured on ScTaFe4 (alloy, P63/mmc): ordered moment 0.32 μB (for Fe, 1.5 K, neutron powder diffraction)."], "structure": {"cell": {"a": 6.941}, "sites": [["Sc", "4a", 0, 0, 0], ["Ta", "4c", 0.25, 0.25, 0.25], ["Fe", "16e", 0.625, 0.625, 0.625]], "relaxed_in": "r²SCAN", "starting_structure": "a calculated one from the Alexandria database"}, "ground_state": {"method": "r²SCAN", "program": "dft", "energy_above_hull_meV_per_atom": 10}, "notes_on_the_results": {"notes": ["By their coarse meshes of k-points, the list's energies can be several meV off.", "This is the lowest state found from 13 collinear starts. The list's distances and energies, per Fe, are from rougher runs with fewer k-points, on the structure relaxed from parallel spins. Some spins of a parallel start turned over by themselves, so there is no relaxed parallel state to compare with. The list leaves out further states, from +221 up."]}}